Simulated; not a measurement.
{"formula": "Cu3Se2", "space_group": "P-42_1m", "property": "band gap", "method": {"name": "HSE06, without phonons or spin–orbit coupling", "program": "dft", "known_error": "In our tests HSE06 left no gap in two magnets that are measured to have one of about 1 eV or more."}, "notes": ["The calculation keeps the crystal's symmetry, so it could miss a gap that needs orbitals or charges to order, or atoms to pair."], "caution": "Some of these results are doubtful; see the notes after them.", "structure": {"cell": {"a": 6.336, "c": 4.32}, "sites": [["Cu", "2a", 0, 0, 0], ["Cu", "4e", 0.145, 0.645, 0.2396], ["Se", "4e", 0.2697, 0.7697, 0.7356]], "relaxed_in": "r²SCAN", "starting_structure": "a measured one from the Crystallography Open Database"}, "values": {"band_gap_eV": 0.0, "sizes_of_the_largest_moments_within_atomic_spheres_μB": {"Se": 0.16, "Cu": 0.15}}, "ground_state": {"method": "r²SCAN", "program": "dft", "energy_above_hull_meV_per_atom": 0, "band_gap_eV": 0.0, "magnetic_order": "ferromagnetic", "kind_of_order_is_decided_in_this_method": false}, "notes_on_the_results": {"notes": ["Neither spin has a gap at the Fermi level in HSE06.", "HSE06's run for the gap ends with other moments than the ground state's: the net moment per formula unit goes from 0.55 to 0.87 μB.", "The remaining notes are on the crystal's structure and ground state.", "The magnetic order is undecided, since the lowest states are too close to rank with confidence. DFT often gives a metal weak moments that the real one lacks, so this one's may not be real."]}, "run_times": {"this_property": ["HSE06 single point with band energies (10 atoms, 108 k-points, bands at 5 k-points, spin-polarised): 7.8 min on 16 vCPUs (AMD EPYC).", "PBEsol+U single point (10 atoms, 16 k-points, spin-polarised): 7 s on 4 vCPUs (AMD EPYC).", "HSE06 single point (10 atoms, 108 k-points, spin-polarised): 7.9 min on 16 vCPUs (AMD EPYC).", "Together these used 4.2 vCPU-hours."]}}